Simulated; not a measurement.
{"formula": "K2BaCeF8", "space_group": "I-4m2", "property": "band gap", "method": {"name": "HSE06, without phonons or spin–orbit coupling, but for the values that name the coupling", "program": "dft", "known_error": "In our three tests on gaps that end in an empty f level, HSE06 without spin–orbit coupling lay 0 to 1.1 eV above the measured optical gap."}, "notes": ["The change that spin–orbit coupling makes to the gap is from HSE06 made self-consistent with it.", "Coordinates of k are in the reciprocal axes of the conventional cell."], "structure": {"cell": {"a": 5.986, "c": 11.716}, "sites": [["K", "2a", 0, 0, 0], ["K", "2c", 0, 0.5, 0.25], ["Ba", "2b", 0, 0, 0.5], ["Ce", "2d", 0, 0.5, 0.75], ["F", "16j", 0.2181, 0.2777, 0.6368]], "relaxed_in": "r²SCAN", "starting_structure": "a calculated one from the Alexandria database"}, "values": {"band_gap_eV": 4.79, "gap_type": "indirect, but nearly direct", "valence_top_at": "Γ", "conduction_bottom_at": "zone-boundary point k = (0, 0, 1)", "least_direct_gap_eV": 4.81, "least_direct_gap_at": "zone-boundary point k = (0.5, 0, 0.5)", "band_gap_with_spin_orbit_eV": 4.65, "conduction_bottom_with_spin_orbit_at": "zone-boundary point k = (0.5, 0, 0.5)", "least_direct_gap_with_spin_orbit_eV": 4.66}, "ground_state": {"method": "r²SCAN", "program": "dft", "energy_above_hull_meV_per_atom": 3, "band_gap_eV": 3.07, "magnetic_order": "none"}, "run_times": {"this_property": ["HSE06 single point with band energies (12 atoms, 32 k-points, bands at 5 k-points): 54 s on 16 vCPUs (AMD EPYC).", "r²SCAN+SOC single point with band energies (12 atoms, 32 k-points, with a search for the band edges over many further k-points): 18 s on 16 vCPUs (AMD EPYC).", "HSE06+SOC single point with band energies (12 atoms, 32 k-points, bands at 1 k-point): 3.7 min on 16 vCPUs (AMD EPYC).", "Together these used 78 vCPU-minutes."]}}